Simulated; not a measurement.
{"formula": "NiV9O15", "space_group": "P-1", "property": "magnetic moments under pressure", "method": {"name": "r²SCAN+U (U = 2.4 eV on Ni and 1 eV on V), from cells of slightly less and more volume with the shape and atoms relaxed, at 0 K", "program": "dft", "known_error": "In our tests of r²SCAN on three strongly magnetic metals, the net moment's fall with pressure was within 12% of the measured one in two of them, but three times too small in YFe₂, and in 29 crystals whose d ln m/d ln V was 1 or more, another meta-GGA found no magnetic order in half, and typically differed by a factor of two in the rest."}, "notes": ["The remaining notes are on the crystal's structure and ground state.", "r²SCAN+U can choose the wrong magnetic order, or give one to a crystal that really has none."], "caution": "The crystal's structure or ground state is in some doubt; see the notes after the results.", "values": {"log_moment_slope_with_log_volume": 0.22, "hydrostatic_bulk_modulus_GPa": 225}, "structure": {"cell": {"a": 7.411, "b": 8.69, "c": 8.937, "alpha": 80.84, "beta": 71.94, "gamma": 66.97}, "sites": [["Ni", "2i", 0.1673, 0.2418, 0.2193], ["V", "2i", 0.0334, 0.1595, 0.9787], ["V", "2i", 0.0636, 0.038, 0.6173], ["V", "2i", 0.1307, 0.3594, 0.5754], ["V", "2i", 0.2299, 0.5605, 0.1807], ["V", "2i", 0.2673, 0.4435, 0.8217], ["V", "2i", 0.3287, 0.7615, 0.7816], ["V", "2i", 0.37, 0.6408, 0.4215], ["V", "2i", 0.4313, 0.9611, 0.3773], ["V", "2i", 0.4765, 0.8387, 0.0157], ["O", "2i", 0.0729, 0.3411, 0.8195], ["O", "2i", 0.0839, 0.9889, 0.8366], ["O", "2i", 0.0951, 0.6773, 0.8431], ["O", "2i", 0.1091, 0.4216, 0.3621], ["O", "2i", 0.1108, 0.7273, 0.3643], ["O", "2i", 0.1272, 0.0578, 0.3774], ["O", "2i", 0.272, 0.7382, 0.0235], ["O", "2i", 0.292, 0.0732, 0.0309], ["O", "2i", 0.2948, 0.3866, 0.0335], ["O", "2i", 0.3098, 0.1201, 0.5608], ["O", "2i", 0.3102, 0.8169, 0.5639], ["O", "2i", 0.3282, 0.462, 0.5773], ["O", "2i", 0.4788, 0.1374, 0.2236], ["O", "2i", 0.4835, 0.4786, 0.2411], ["O", "2i", 0.4885, 0.7839, 0.24]], "relaxed_in": "r²SCAN+U (U = 2.4 eV on Ni and 1 eV on V)", "starting_structure": "a calculated one from the Materials Project"}, "ground_state": {"method": "r²SCAN+U", "program": "dft", "energy_above_hull_meV_per_atom": 16, "magnetic_order": "ferrimagnetic", "kind_of_order_is_decided_in_this_method": false}, "notes_on_the_results": {"notes": ["With 2% less and more volume (steps of 0.02 in ln V), and the shape and atoms relaxed, in the same magnetic order, the pressure changes by +4.70 and −4.31 GPa, which is a bulk modulus of 225 GPa. Each 1% of volume changes a by 0.34%, b by 0.33% and c by 0.34%, and the angles too.", "The integral of the spin density's size, which is 0.79 μB per atom, changes by −0.43% when squeezed and by +0.44% when stretched, so d ln m/d ln V is 0.22. The net moment doesn't change.", "The remaining notes are on the crystal's structure and ground state.", "The lowest calculated mixture of competing phases rests on the fitted energy of Ni, with which that metal's compounds are usually off by 0.1 eV for each of its atoms, and seldom by over 0.3. Alloys and other metal-rich compounds of Ni are left out in r²SCAN+U, and one of them might lower the mixture.", "The magnetic order is undecided, since the lowest states are too close to rank with confidence.", "The crystal comes out as a metal with its U, which suits insulators: a U favours moments, and an order of charges or orbitals that would open a gap can be missed."]}, "run_times": {"this_property": ["r²SCAN+U relaxation in a fixed cell, 9 runs (50 atoms, 210 k-points, spin-polarised): from 7.5 min (4 steps) to 20 min (6 steps) on 16 vCPUs (AMD EPYC), summing to 2.0 h."]}}